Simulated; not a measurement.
{"series": "A molecule parts over two of the surface's atoms (the etchant: HF; the surface: GaN(10-10), with one F on each top Ga and one H on each top N; the site: 1; the cation's halogens: F; the atoms to which its halves are drawn: Ga and N)", "what_changes": "the proton's relay", "about": "These values are gathered from the members' own records, and the series may have further members that aren't given here. A pair of members is compared in the methods that have both. The methods disagree on it if two put it in opposite orders, each by more than any stated margin, and it's otherwise too close to tell if one is within that margin. Signs are counted likewise. A percentage is null where the mean size is within the margin. Agreement between methods doesn't show that they're right.", "quantities": [{"quantity": "the barrier from the lowest earlier minimum on the surface to the saddle, in eV", "methods_and_checks": ["Plane-wave PAW DFT on slabs in VASP 6.6.1, with no zero-point terms. A learned potential proposed the structures, r²SCAN+rVV10 converged them, and any other method is a single point on those. This sort of step hasn't been checked against measurements. Where 17 saddles from the same search were set against experiments, mostly for small molecules on silicon and metals, r²SCAN+rVV10's energy from the gas was off by 0.38 eV on average (70% of their mean size), and too low in 16. These checks, and any counts of repeated searches, are from calculations in our DFT code, another code. The quickest 26 of 28 steps that were searched afresh in both codes had the same sort of outcome, though in one a search found only a part of the path. Their r²SCAN+rVV10 barriers and other energies differed by a mean 0.018 eV (under 2%), and by at most 0.05 eV but for two reaction energies (0.13 and 0.28 eV), whose searches probably found different products. The other 2 weren't compared. RPBE has no dispersion term, so can put a state that dispersion binds, as it does a large adsorbed molecule, far too high. The methods' agreement is therefore also counted without it."], "members": [{"member": "HF", "note": "Its own record lists a doubt. Its path starts after some of the surface's atoms have changed their bonds, whose barrier wasn't calculated. On its path the gas has already split at other atoms by intermediate 1, at -0.45 eV in r²SCAN+rVV10, and the way on to the named cation is uphill.", "r²SCAN+rVV10": 1.89, "HSE06-D3(BJ)": 2.16, "rev-vdW-DF2": 1.97, "RPBE": 2.21}, {"member": "none", "note": "Its own record lists a doubt. Its path starts after some of the surface's atoms have changed their bonds, whose barrier wasn't calculated.", "r²SCAN+rVV10": 1.72, "HSE06-D3(BJ)": 1.95, "rev-vdW-DF2": 1.83, "RPBE": 2.13}], "agreement": {"margin": 0.03, "all methods but RPBE": {"on_each_member's_sign": {"agree": 2, "disagree": 0}, "on_each_pair's_order": {"agree": 1, "disagree": 0}}, "all methods": {"on_each_member's_sign": {"agree": 2, "disagree": 0}, "on_each_pair's_order": {"agree": 1, "disagree": 0}}, "HSE06-D3(BJ) against r²SCAN+rVV10": {"on_each_member's_sign": {"agree": 2, "disagree": 0}, "on_each_pair's_order": {"agree": 1, "disagree": 0}, "mean_difference": 0.25, "mean_absolute_difference_as_percent_of_the_mean_size": 13.9, "mean_absolute_difference_in_changes_between_members_as_percent_of_their_mean_size": 23.5}, "rev-vdW-DF2 against r²SCAN+rVV10": {"on_each_member's_sign": {"agree": 2, "disagree": 0}, "on_each_pair's_order": {"agree": 1, "disagree": 0}, "mean_difference": 0.095, "mean_absolute_difference_as_percent_of_the_mean_size": 5.3, "mean_absolute_difference_in_changes_between_members_as_percent_of_their_mean_size": 17.6}, "RPBE against r²SCAN+rVV10": {"on_each_member's_sign": {"agree": 2, "disagree": 0}, "on_each_pair's_order": {"agree": 1, "disagree": 0}, "mean_difference": 0.365, "mean_absolute_difference_as_percent_of_the_mean_size": 20.2, "mean_absolute_difference_in_changes_between_members_as_percent_of_their_mean_size": 52.9}}}, {"quantity": "the largest rise on the whole way from the reactants to the products, any desorption included, in eV", "methods_and_checks": ["Plane-wave PAW DFT on slabs in VASP 6.6.1, with no zero-point terms. A learned potential proposed the structures, r²SCAN+rVV10 converged them, and any other method is a single point on those. This sort of step hasn't been checked against measurements. Where 17 saddles from the same search were set against experiments, mostly for small molecules on silicon and metals, r²SCAN+rVV10's energy from the gas was off by 0.38 eV on average (70% of their mean size), and too low in 16. These checks, and any counts of repeated searches, are from calculations in our DFT code, another code. The quickest 26 of 28 steps that were searched afresh in both codes had the same sort of outcome, though in one a search found only a part of the path. Their r²SCAN+rVV10 barriers and other energies differed by a mean 0.018 eV (under 2%), and by at most 0.05 eV but for two reaction energies (0.13 and 0.28 eV), whose searches probably found different products. The other 2 weren't compared. RPBE has no dispersion term, so can put a state that dispersion binds, as it does a large adsorbed molecule, far too high. The methods' agreement is therefore also counted without it."], "members": [{"member": "HF", "note": "Its own record lists a doubt. Its path starts after some of the surface's atoms have changed their bonds, whose barrier wasn't calculated. On its path the gas has already split at other atoms by intermediate 1, at -0.45 eV in r²SCAN+rVV10, and the way on to the named cation is uphill.", "r²SCAN+rVV10": 1.89, "HSE06-D3(BJ)": 2.16, "rev-vdW-DF2": 1.97, "RPBE": 2.21}, {"member": "none", "note": "Its own record lists a doubt. Its path starts after some of the surface's atoms have changed their bonds, whose barrier wasn't calculated.", "r²SCAN+rVV10": 1.72, "HSE06-D3(BJ)": 1.95, "rev-vdW-DF2": 1.83, "RPBE": 2.13}], "agreement": {"margin": 0.03, "all methods but RPBE": {"on_each_member's_sign": {"agree": 2, "disagree": 0}, "on_each_pair's_order": {"agree": 1, "disagree": 0}}, "all methods": {"on_each_member's_sign": {"agree": 2, "disagree": 0}, "on_each_pair's_order": {"agree": 1, "disagree": 0}}, "HSE06-D3(BJ) against r²SCAN+rVV10": {"on_each_member's_sign": {"agree": 2, "disagree": 0}, "on_each_pair's_order": {"agree": 1, "disagree": 0}, "mean_difference": 0.25, "mean_absolute_difference_as_percent_of_the_mean_size": 13.9, "mean_absolute_difference_in_changes_between_members_as_percent_of_their_mean_size": 23.5}, "rev-vdW-DF2 against r²SCAN+rVV10": {"on_each_member's_sign": {"agree": 2, "disagree": 0}, "on_each_pair's_order": {"agree": 1, "disagree": 0}, "mean_difference": 0.095, "mean_absolute_difference_as_percent_of_the_mean_size": 5.3, "mean_absolute_difference_in_changes_between_members_as_percent_of_their_mean_size": 17.6}, "RPBE against r²SCAN+rVV10": {"on_each_member's_sign": {"agree": 2, "disagree": 0}, "on_each_pair's_order": {"agree": 1, "disagree": 0}, "mean_difference": 0.365, "mean_absolute_difference_as_percent_of_the_mean_size": 20.2, "mean_absolute_difference_in_changes_between_members_as_percent_of_their_mean_size": 52.9}}}, {"quantity": "the saddle's energy from the gas, in eV", "methods_and_checks": ["Plane-wave PAW DFT on slabs in VASP 6.6.1, with no zero-point terms. A learned potential proposed the structures, r²SCAN+rVV10 converged them, and any other method is a single point on those. This sort of step hasn't been checked against measurements. Where 17 saddles from the same search were set against experiments, mostly for small molecules on silicon and metals, r²SCAN+rVV10's energy from the gas was off by 0.38 eV on average (70% of their mean size), and too low in 16. These checks, and any counts of repeated searches, are from calculations in our DFT code, another code. The quickest 26 of 28 steps that were searched afresh in both codes had the same sort of outcome, though in one a search found only a part of the path. Their r²SCAN+rVV10 barriers and other energies differed by a mean 0.018 eV (under 2%), and by at most 0.05 eV but for two reaction energies (0.13 and 0.28 eV), whose searches probably found different products. The other 2 weren't compared. RPBE has no dispersion term, so can put a state that dispersion binds, as it does a large adsorbed molecule, far too high. The methods' agreement is therefore also counted without it."], "members": [{"member": "HF", "note": "Its own record lists a doubt. Its path starts after some of the surface's atoms have changed their bonds, whose barrier wasn't calculated. On its path the gas has already split at other atoms by intermediate 1, at -0.45 eV in r²SCAN+rVV10, and the way on to the named cation is uphill.", "r²SCAN+rVV10": 0.69, "HSE06-D3(BJ)": 1.2, "rev-vdW-DF2": 1.01, "RPBE": 1.92}, {"member": "none", "note": "Its own record lists a doubt. Its path starts after some of the surface's atoms have changed their bonds, whose barrier wasn't calculated.", "r²SCAN+rVV10": 1.09, "HSE06-D3(BJ)": 1.41, "rev-vdW-DF2": 1.31, "RPBE": 1.93}], "agreement": {"margin": 0.03, "all methods but RPBE": {"on_each_member's_sign": {"agree": 2, "disagree": 0}, "on_each_pair's_order": {"agree": 1, "disagree": 0}}, "all methods": {"on_each_member's_sign": {"agree": 2, "disagree": 0}, "on_each_pair's_order": {"agree": 0, "disagree": 0, "too_close_to_tell": 1}}, "HSE06-D3(BJ) against r²SCAN+rVV10": {"on_each_member's_sign": {"agree": 2, "disagree": 0}, "on_each_pair's_order": {"agree": 1, "disagree": 0}, "mean_difference": 0.415, "mean_absolute_difference_as_percent_of_the_mean_size": 46.6, "mean_absolute_difference_in_changes_between_members_as_percent_of_their_mean_size": 47.5}, "rev-vdW-DF2 against r²SCAN+rVV10": {"on_each_member's_sign": {"agree": 2, "disagree": 0}, "on_each_pair's_order": {"agree": 1, "disagree": 0}, "mean_difference": 0.27, "mean_absolute_difference_as_percent_of_the_mean_size": 30.3, "mean_absolute_difference_in_changes_between_members_as_percent_of_their_mean_size": 25.0}, "RPBE against r²SCAN+rVV10": {"on_each_member's_sign": {"agree": 2, "disagree": 0}, "on_each_pair's_order": {"agree": 0, "disagree": 0, "too_close_to_tell": 1}, "mean_difference": 1.03, "mean_absolute_difference_as_percent_of_the_mean_size": 116.3, "mean_absolute_difference_in_changes_between_members_as_percent_of_their_mean_size": 97.5}}}, {"quantity": "the adsorption energy, in eV", "methods_and_checks": ["Plane-wave PAW DFT on slabs in VASP 6.6.1, with no zero-point terms. A learned potential proposed the structures, r²SCAN+rVV10 converged them, and any other method is a single point on those. This sort of step hasn't been checked against measurements. Where 17 saddles from the same search were set against experiments, mostly for small molecules on silicon and metals, r²SCAN+rVV10's energy from the gas was off by 0.38 eV on average (70% of their mean size), and too low in 16. These checks, and any counts of repeated searches, are from calculations in our DFT code, another code. The quickest 26 of 28 steps that were searched afresh in both codes had the same sort of outcome, though in one a search found only a part of the path. Their r²SCAN+rVV10 barriers and other energies differed by a mean 0.018 eV (under 2%), and by at most 0.05 eV but for two reaction energies (0.13 and 0.28 eV), whose searches probably found different products. The other 2 weren't compared. RPBE has no dispersion term, so can put a state that dispersion binds, as it does a large adsorbed molecule, far too high. The methods' agreement is therefore also counted without it."], "members": [{"member": "HF", "note": "Its own record lists a doubt. Its path starts after some of the surface's atoms have changed their bonds, whose barrier wasn't calculated. On its path the gas has already split at other atoms by intermediate 1, at -0.45 eV in r²SCAN+rVV10, and the way on to the named cation is uphill.", "r²SCAN+rVV10": -1.19, "HSE06-D3(BJ)": -0.96, "rev-vdW-DF2": -0.95, "RPBE": -0.29}, {"member": "none", "note": "Its own record lists a doubt. Its path starts after some of the surface's atoms have changed their bonds, whose barrier wasn't calculated.", "r²SCAN+rVV10": -0.63, "HSE06-D3(BJ)": -0.54, "rev-vdW-DF2": -0.51, "RPBE": -0.19}], "agreement": {"margin": 0.03, "all methods but RPBE": {"on_each_member's_sign": {"agree": 2, "disagree": 0}, "on_each_pair's_order": {"agree": 1, "disagree": 0}}, "all methods": {"on_each_member's_sign": {"agree": 2, "disagree": 0}, "on_each_pair's_order": {"agree": 1, "disagree": 0}}, "HSE06-D3(BJ) against r²SCAN+rVV10": {"on_each_member's_sign": {"agree": 2, "disagree": 0}, "on_each_pair's_order": {"agree": 1, "disagree": 0}, "mean_difference": 0.16, "mean_absolute_difference_as_percent_of_the_mean_size": 17.6, "mean_absolute_difference_in_changes_between_members_as_percent_of_their_mean_size": 25.0}, "rev-vdW-DF2 against r²SCAN+rVV10": {"on_each_member's_sign": {"agree": 2, "disagree": 0}, "on_each_pair's_order": {"agree": 1, "disagree": 0}, "mean_difference": 0.18, "mean_absolute_difference_as_percent_of_the_mean_size": 19.8, "mean_absolute_difference_in_changes_between_members_as_percent_of_their_mean_size": 21.4}, "RPBE against r²SCAN+rVV10": {"on_each_member's_sign": {"agree": 2, "disagree": 0}, "on_each_pair's_order": {"agree": 1, "disagree": 0}, "mean_difference": 0.67, "mean_absolute_difference_as_percent_of_the_mean_size": 73.6, "mean_absolute_difference_in_changes_between_members_as_percent_of_their_mean_size": 82.1}}}, {"quantity": "the reaction energy, in eV", "methods_and_checks": ["Plane-wave PAW DFT on slabs in VASP 6.6.1, with no zero-point terms. A learned potential proposed the structures, r²SCAN+rVV10 converged them, and any other method is a single point on those. This sort of step hasn't been checked against measurements. Where 17 saddles from the same search were set against experiments, mostly for small molecules on silicon and metals, r²SCAN+rVV10's energy from the gas was off by 0.38 eV on average (70% of their mean size), and too low in 16. These checks, and any counts of repeated searches, are from calculations in our DFT code, another code. The quickest 26 of 28 steps that were searched afresh in both codes had the same sort of outcome, though in one a search found only a part of the path. Their r²SCAN+rVV10 barriers and other energies differed by a mean 0.018 eV (under 2%), and by at most 0.05 eV but for two reaction energies (0.13 and 0.28 eV), whose searches probably found different products. The other 2 weren't compared. RPBE has no dispersion term, so can put a state that dispersion binds, as it does a large adsorbed molecule, far too high. The methods' agreement is therefore also counted without it. A relay comes back unchanged, so it can't change this energy. Any differences here only show which forms of the surface and the product each case's search found."], "members": [{"member": "HF", "note": "Its own record lists a doubt. Its path starts after some of the surface's atoms have changed their bonds, whose barrier wasn't calculated. On its path the gas has already split at other atoms by intermediate 1, at -0.45 eV in r²SCAN+rVV10, and the way on to the named cation is uphill.", "r²SCAN+rVV10": 0.17, "HSE06-D3(BJ)": 0.41, "rev-vdW-DF2": 0.36, "RPBE": 0.82}, {"member": "none", "note": "Its own record lists a doubt. Its path starts after some of the surface's atoms have changed their bonds, whose barrier wasn't calculated. Its path ends as *GaF–F + H (on 1 N).", "r²SCAN+rVV10": 0.17, "HSE06-D3(BJ)": 0.42, "rev-vdW-DF2": 0.36, "RPBE": 0.84}], "agreement": {"margin": 0.03, "all methods but RPBE": {"on_each_member's_sign": {"agree": 2, "disagree": 0}, "on_each_pair's_order": {"agree": 0, "disagree": 0, "too_close_to_tell": 1}}, "all methods": {"on_each_member's_sign": {"agree": 2, "disagree": 0}, "on_each_pair's_order": {"agree": 0, "disagree": 0, "too_close_to_tell": 1}}, "HSE06-D3(BJ) against r²SCAN+rVV10": {"on_each_member's_sign": {"agree": 2, "disagree": 0}, "on_each_pair's_order": {"agree": 0, "disagree": 0, "too_close_to_tell": 1}, "mean_difference": 0.245, "mean_absolute_difference_as_percent_of_the_mean_size": 144.1, "mean_absolute_difference_in_changes_between_members_as_percent_of_their_mean_size": null}, "rev-vdW-DF2 against r²SCAN+rVV10": {"on_each_member's_sign": {"agree": 2, "disagree": 0}, "on_each_pair's_order": {"agree": 0, "disagree": 0, "too_close_to_tell": 1}, "mean_difference": 0.19, "mean_absolute_difference_as_percent_of_the_mean_size": 111.8, "mean_absolute_difference_in_changes_between_members_as_percent_of_their_mean_size": null}, "RPBE against r²SCAN+rVV10": {"on_each_member's_sign": {"agree": 2, "disagree": 0}, "on_each_pair's_order": {"agree": 0, "disagree": 0, "too_close_to_tell": 1}, "mean_difference": 0.66, "mean_absolute_difference_as_percent_of_the_mean_size": 388.2, "mean_absolute_difference_in_changes_between_members_as_percent_of_their_mean_size": null}}}]}